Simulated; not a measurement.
{"formula": "Ba2NiTe4O10Cl2", "space_group": "P-1", "property": "electronic permittivity and Born charges", "method": {"name": "HSE06 perturbation theory, with the ions held, on the structure from r²SCAN+U (U = 2.4 eV on Ni), in its magnetic order", "program": "dft", "known_error": "In our tests of HSE06 on 15 magnetic insulators, beside four in which it gave no value or didn't finish, the electronic permittivity was typically 6% from the measured one, and no crystal's mean error was much over 10%, except in two compounds of Eu, whose values were 20 and 51% too high."}, "notes": ["The indices and the reflectance, at normal incidence, hold well below the gap and above the vibrations, and the polarisability is by Clausius and Mossotti's relation. A single permittivity is a mean over directions, and the single index and the reflectance follow from the mean electronic permittivity. The principal indices are listed lowest first, and the birefringence is their spread.", "Tensors have x along a and y in the plane of a and b, and a Born tensor is that of the atom at its site's listed position, with a row for each direction of the field. An element's sites are numbered in the structure's order.", "The structure's stability wasn't tested in HSE06.", "The values leave out spin–orbit coupling.", "The remaining notes are on the crystal's structure and ground state.", "In our tests on oxides of divalent Mn or Ni, the gap in r²SCAN with a U was mostly too narrow, by up to 1.8 eV.", "r²SCAN+U can choose the wrong magnetic order, or give one to a crystal that really has none."], "values": {"electronic_permittivity": 3.58, "refractive_index": 1.89, "principal_refractive_indices": [1.777, 1.871, 2.019], "birefringence": 0.242, "reflectance_below_the_gap": 0.095, "electronic_polarisability_Å3_per_formula_unit": 39.0, "electronic_permittivity_tensor": [[3.62, 0.14, -0.24], [0.14, 3.65, -0.36], [-0.24, -0.36, 3.47]], "born_charges_e": [{"site": "Ba", "mean": 2.8, "tensor": [[2.75, 0.05, 0.22], [-0.06, 2.74, 0.22], [0.09, 0.22, 2.9]]}, {"site": "Ni", "mean": 2.05, "tensor": [[2.58, 0.16, -0.41], [-0.05, 2.09, -0.17], [-0.16, 0.08, 1.48]]}, {"site": "Te1", "mean": 3.73, "tensor": [[3.5, 0.62, -1.07], [0.94, 4.23, -1.13], [-1.49, -1.48, 3.46]]}, {"site": "Te2", "mean": 3.87, "tensor": [[4.02, 0.55, -0.72], [0.37, 3.59, -1.56], [-0.23, -1.32, 4.01]]}, {"site": "Cl", "mean": -1.37, "tensor": [[-1.28, 0.13, -0.07], [0.14, -1.56, -0.21], [-0.06, -0.18, -1.28]]}, {"site": "O1", "mean": -1.74, "tensor": [[-1.54, 0.35, 0.39], [0.02, -2.26, -0.46], [0.33, -0.11, -1.44]]}, {"site": "O2", "mean": -1.9, "tensor": [[-2.65, -0.95, -0.42], [-0.39, -1.41, 0.08], [-0.14, 0.03, -1.64]]}, {"site": "O3", "mean": -2.01, "tensor": [[-1.72, -0.4, 0.34], [-0.1, -2.27, 1.35], [0.17, 0.79, -2.05]]}, {"site": "O4", "mean": -2.02, "tensor": [[-2.12, 0.51, 0.38], [0.44, -2.21, 0.4], [-0.04, 0.94, -1.72]]}, {"site": "O5", "mean": -2.37, "tensor": [[-2.25, -0.95, 1.13], [-1.34, -1.91, 1.39], [1.44, 1.08, -2.96]]}]}, "structure": {"cell": {"a": 5.531, "b": 7.846, "c": 8.992, "alpha": 92.51, "beta": 101.71, "gamma": 111.06}, "sites": [["Ba", "2i", 0.2875, 0.1661, 0.3883], ["Ni", "1a", 0, 0, 0], ["Te", "2i", 0.0478, 0.6267, 0.362], ["Te", "2i", 0.4725, 0.8129, 0.1024], ["Cl", "2i", 0.1449, 0.3323, 0.0897], ["O", "2i", 0.1352, 0.8373, 0.4951], ["O", "2i", 0.1621, 0.0725, 0.8154], ["O", "2i", 0.2363, 0.5104, 0.4963], ["O", "2i", 0.3759, 0.0221, 0.1144], ["O", "2i", 0.4032, 0.7569, 0.3037]], "relaxed_in": "r²SCAN+U (U = 2.4 eV on Ni)", "starting_structure": "a calculated one from the Open Quantum Materials Database"}, "ground_state": {"method": "r²SCAN+U", "program": "dft", "energy_above_hull_meV_per_atom": 0, "magnetic_order": "antiferromagnetic"}, "run_times": {"this_property": ["HSE06 single point (38 atoms, 6 k-points, spin-polarised): 54 s on 16 vCPUs (AMD EPYC).", "HSE06 DFPT permittivity and Born charges with their ground state (38 atoms, 6 k-points, further k-points of its own for the field's response, spin-polarised): 9.3 min on 32 vCPUs (AMD EPYC).", "Together these used 5.2 vCPU-hours."]}}